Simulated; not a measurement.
{"formula": "Zn2GaAl6", "space_group": "C2/m", "property": "Bader charges", "method": {"name": "r²SCAN, with Bader's analysis of the density", "program": "our DFT code", "known_error": "In our tests on over 100 crystals, our DFT code's and VASP's mean charges of an element differed by 0.01 e in the median, and by about 0.3 e at most, in perchlorates, where our DFT code's match a calculation with all the electrons."}, "notes": ["Sites are numbered by element in the order of the structure's list, and are given only where an element's atoms differ by 0.05 e or more.", "A Bader charge is not an oxidation state: in a salt it's usually smaller, and in an alloy it also counts how the atoms share the space.", "Our own script averages the atoms' charges, and gives any maximum of the density on a bond between two like atoms of a non-metal or metalloid to those atoms.", "Electrons between the atoms, as in an electride, count as an atom's unless the density has a maximum there."], "structure": {"cell": {"a": 12.701, "b": 2.847, "c": 9.433, "beta": 120.15}, "sites": [["Zn", "4i", 0.3409, 0, 0.7085], ["Ga", "2a", 0, 0, 0], ["Al", "4i", 0.0433, 0, 0.7414], ["Al", "4i", 0.2344, 0, 0.109], ["Al", "4i", 0.3746, 0, 0.4508]], "relaxed_in": "r²SCAN", "starting_structure": "a calculated one from the Alexandria database"}, "values": {"mean_charges_e": {"Zn": -0.46, "Ga": -0.76, "Al": 0.28}, "charges_of_unlike_sites_e": {"Al1": 0.36, "Al2": 0.27, "Al3": 0.2}, "mean_basin_volumes_Å3": {"Zn": 17.4, "Ga": 20.7, "Al": 15.3}}, "ground_state": {"method": "r²SCAN", "program": "our DFT code", "energy_above_hull_meV_per_atom": 105, "magnetic_order": "none"}, "run_times": {"this_property": ["Our DFT code, r²SCAN single point with Bader charges (9 atoms, 735 k-points): 11 s on 16 vCPUs (AMD EPYC)."]}}